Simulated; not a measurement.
{"formula": "Rb4ThMo4O16", "space_group": "C2/c", "property": "point defect", "of": {"defect": "interstitial H"}, "method": {"name": "HSE06 supercell at one k-point, with the atoms held where r²SCAN left them after a search in PBEsol, and corrected for its size", "program": "VASP 6.6.1, with our DFT code for the band gap and the permittivities, and pydefect 0.10.1 for the correction"}, "notes": ["Charges from +1 to −3 were calculated, in a supercell of 100 atoms whose images lie 12.8 Å apart. There, at one mean-value k-point, away from Γ, VASP relaxed 17 defect structures with PBEsol, and then, with r²SCAN, the best at each charge that the defect held. A relaxation stops, often at its first step in the second functional, once it is predicted to gain under 4 meV more in the first or 8 meV in the second, and that gain is counted. One that runs out of steps may have up to 50 meV left. The size correction (after Kumagai and Oba) uses a static permittivity of 7.3 to 10.3 by axis.", "VASP then ran HSE06 on four of the defect's structures and on the perfect cell, with the atoms held. Those are the states that were stable in r²SCAN or might become so, and the hybrid hasn't tested any other charge. The valence-band top is the perfect cell's highest level, moved by r²SCAN's step from its k-point to the true top, and the gap of 5.1 eV is HSE06's by our DFT code. These values leave out spin–orbit coupling, which hardly changes the ground state's gap.", "Only its likeliest places were calculated, so a lower one may have been missed. Only the nearest neighbours are listed, so longer bonds may be left out.", "In such a compound of Mo, HSE06's gap may be too wide as well as too narrow, and the levels' depths err with it.", "The remaining notes are on the crystal's structure and ground state.", "In a wide-gap oxide of Ti, V, Nb, Ta, Mo or W, the gap in r²SCAN is typically 0 to 15% below the measured edge of absorption, by our tests."], "caution": "Some of these results are doubtful; see the notes after them.", "structure": {"cell": {"a": 26.921, "b": 6.39, "c": 11.408, "beta": 114.05}, "sites": [["Rb", "8f", 0.1106, 0.2483, 0.2058], ["Rb", "8f", 0.2253, 0.2523, 0.6494], ["Th", "4e", 0, 0.7475, 0.25], ["Mo", "8f", 0.0509, 0.2453, 0.474], ["Mo", "8f", 0.1637, 0.2176, 0.9182], ["O", "8f", 0.0027, 0.0535, 0.381], ["O", "8f", 0.0318, 0.362, 0.5919], ["O", "8f", 0.0554, 0.4408, 0.3678], ["O", "8f", 0.0911, 0.1583, 0.8393], ["O", "8f", 0.114, 0.1328, 0.5546], ["O", "8f", 0.1806, 0.4221, 0.8389], ["O", "8f", 0.1834, 0.2852, 0.0804], ["O", "8f", 0.1976, 0.01, 0.4051]], "relaxed_in": "r²SCAN", "starting_structure": "a measured one from the Crystallography Open Database"}, "values": {"host_band_gap_eV": 5.15, "stable_charges": null, "transition_levels": [{"charges": "+1/0", "above_valence_band_eV": 4.14, "below_conduction_band_eV": 1.01}, {"charges": "0/-1", "above_valence_band_eV": null, "below_conduction_band_eV": null}]}, "ground_state": {"method": "r²SCAN", "program": "our DFT code", "energy_above_hull_meV_per_atom": 0, "magnetic_order": "none"}, "notes_on_the_results": {"notes": ["The study in r²SCAN has these doubts. The closed shell at a charge of −1 came out unstable beside a stable open one, from whose structure it wasn't started. So a lower form or spin of it may have been missed, and its energy and levels aren't settled. A charge more negative than −1 would be unusual for this defect, and isn't counted. Its last electrons may be trapped on the host's atoms beside it. By this method an electron also traps itself in the perfect crystal, by 1.05 eV, so no more than the rest of its depth binds it to the defect. Whether a charge more negative than −1 is stable isn't known, since that turns on an energy that this method can't give. The hybrid ran only on its structures, so a level beside a charge of −1 and −2 isn't settled here either.", "As the Fermi level rises through the gap, the defect's charge seems to go from +1 to 0, then −1, then −2. (+1/0) lies 4.14 eV above the valence-band top and 1.01 eV below the conduction-band bottom. (0/−1) isn't settled, and came out 4.44 eV above the valence-band top and 0.71 eV below the conduction-band bottom. (−1/−2) isn't settled, and came out 4.66 eV above the valence-band top and 0.48 eV below the conduction-band bottom.", "Counting from the valence-band top, the study from r²SCAN's energies, in the same gap, has (+1/0) at 3.33 eV; (0/−2) unsettled at 4.84 eV. That study's energy at a charge of 0 isn't plain r²SCAN's, whose self-interaction tends to spread a carrier. The trapped electron's energy is taken from its orbital, as calculated in the same structure without that carrier. Not all of that study's levels are settled.", "At a charge of +1, it has 2 O at 1.18 to 1.26 Å, and 2 O atoms have moved 0.6 to 0.8 Å off their sites. At a charge of 0, with one unpaired electron and 86% of the atoms' spin on one Mo, it has 1 O at 0.98 Å. At a charge of −1, it has 1 Mo at 1.82 Å and 1 Rb at 2.67 Å. At a charge of −2, with one unpaired electron and 83% of the atoms' spin on one Mo, it has 1 Mo at 1.79 Å and 1 Rb at 2.59 Å.", "At a charge of −2, HSE06 leaves a force of 0.7 eV/Å, net of any in the perfect cell, on an atom, so that state might gain up to some tenths of an eV by relaxing. With self-interaction taken out, the study in r²SCAN traps an electron 1.81 eV from the conduction-band bottom, at a charge of 0. Methods can differ by half an eV or more on such a carrier, even on one structure."], "on_the_method": {"known_error": "This sort of defect wasn't checked systematically, but donors' levels deeper than 0.1 eV were 0.3 eV from measured ones on average, and anion vacancies' 0.5 eV."}}, "run_times": {"this_property": ["Our DFT code, r²SCAN single point (50 atoms, 15 k-points): 12 s on 16 vCPUs (AMD EPYC).", "Our DFT code, HSE06 single point with band energies (50 atoms, 9 k-points, bands at 4 k-points): 6.1 min on 32 vCPUs (AMD EPYC).", "Our DFT code, r²SCAN single point with band energies (50 atoms, 36 k-points, bands at 4 k-points): 22 s on 16 vCPUs (AMD EPYC).", "Our DFT code, r²SCAN DFPT Γ-point phonons, permittivity and Born charges with their ground state (50 atoms, 15 k-points, further k-points of its own for the field's response): 4.4 min on 16 vCPUs (AMD EPYC).", "pydefect, finite-size charge corrections, 27 runs: 2 to 3 s each on 4 vCPUs, summing to 67 s.", "Its runs, timed or not, include those on the perfect crystal, and the semilocal search for the defect's structures."]}}